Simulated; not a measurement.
{"material": "amorphous SiO₂/largely crystalline HfO₂ with an oxide layer of 75% Be and 25% Mg", "family": "dipole layers between amorphous silica and largely crystalline hafnia", "design": {"dopant": "Be", "codopant": "Mg", "share": 25}, "added_cations_1e14_per_cm2": {"Be": 5.44, "Mg": 1.81}, "method": "Learned potentials made this structure. NEP89 quenched the two films, and PET-MAD relaxed them, and then, with every mass set to 25 u, melted the middle of the stack at 5000 K, held it at 3200 K for 4.5 ps, cooled it to 1400 K in 9 ps and then to 100 K, and relaxed it. r²SCAN at 500 eV (PAW, Γ point, dipole correction) then relaxed it for up to 12 steps, towards 0.12 eV/Å. Atoms tagged 0 stayed where the potentials put them, and those tagged 2 moved as one body. The undoped stacks' and crystalline oxides' values were calculated beforehand in the DFT code, with the same PAW files. A threshold shift is the vacuum step of a blank, which is the same stack with a layer of HfO₂, less this stack's.", "check_against_measurements": "This method missed its check: for six elements, differences between mean shifts were 0.32 V off, where 0.25 was allowed and predicting no change gives 0.44. That supports a large change's direction, and not its size. The other quantities are unchecked. No measured shift was compared for Be.", "limits": "There is no silicon channel, gate metal or fixed charge, and the layer was put at the interface by hand. The potentials have no explicit long-range electrostatics. PET-MAD's energies favour large dipoles more than r²SCAN's do, so it probably exaggerates differences between layers. The slab's free faces can set its gap. The melt's height is fixed by an assumed volume for each oxide, which the added thickness mostly repeats.", "note": "This is one small glass. Its step scatters from glass to glass by 0.6 to 1.2 V, depending on the layer, so only the mean of many is a prediction. A state's shares are as the DFT code divides it among the atoms, and another division would give other shares.", "zero_of_the_shifts": "The blank only adds HfO₂ to HfO₂, which should shift nothing, yet its vacuum step lies 0.26 ± 0.05 V from that of the stack with no layer, for an unknown cause. So the zero of these shifts is unsure by about that much, and those from the blank were mostly more negative than the measured ones.", "threshold_shift_of_all_cells_V": {"mean": 0.016, "standard_error": 0.08, "cells": 127, "mean_from_the_stack_with_no_layer": 0.277}, "r2SCAN": {"vacuum_step_hafnia_less_silica_eV": -2.774, "slab_gap_eV": 3.577, "highest_filled_state_shares": {"Si": 0.03, "O": 0.95, "Hf": 0.0, "Be": 0.02, "Mg": 0.0}, "lowest_empty_state_shares": {"Si": 0.0, "O": 0.4, "Hf": 0.6, "Be": 0.0, "Mg": 0.0}, "threshold_shift_V": 1.266, "largest_force_left_eV_per_angstrom": 0.103, "dopants": {"Be": {"effective_coordination_number": 3.31, "oxygen_bond_angstrom": 1.581, "share_of_its_oxygens_on_Si": 0.37, "share_of_its_oxygens_on_Hf": 0.68}, "Mg": {"effective_coordination_number": 3.89, "oxygen_bond_angstrom": 1.978, "share_of_its_oxygens_on_Si": 0.71, "share_of_its_oxygens_on_Hf": 0.43}}, "Si_O_Si_bridges": 41, "oxygens_on_one_Si": 14, "O_O_bonds": 0}, "structure_from_the_learned_potentials": {"cell_angstrom": [10.5, 10.5, 28.0], "elements": "Si O O O O O O Si O Si O O Si O Si Si O O O O O O O Si O Si Si Si O Si O O Si O Si O O O Si Si O O O O O O Si Si O O O O O O Si Si O O O O O Si Si O O O O Si O Si O Si O Hf Hf O Hf Hf Hf O O Hf Hf O O Hf Hf O Hf O O O O O O O Hf O Hf Hf O O O Hf O O O O O O Hf O O Hf O O O Hf O O O Hf O O O Hf O Hf O O O O O O O Hf Hf O Hf Hf O O O O Be O O Mg O O O Be Be O O Be O Be Mg Be", "tags": "0001010101010001011001101010100111000001011010011110001100101100101111101222212122212212112121222111122122112211111112222221122111212121122121111111111111111111", "positions_angstrom": [[4.192, 7.309, 6.398], [10.113, 2.678, 7.074], [5.676, 0.878, 5.276], [9.722, 9.962, 16.892], [7.445, 2.252, 6.782], [2.709, 9.29, 11.103], [2.158, 2.069, 6.553], [4.274, 9.229, 11.501], [2.629, 6.923, 6.171], [0.319, 2.849, 12.137], [1.363, 6.406, 8.499], [2.534, 6.01, 10.917], [7.486, 5.762, 8.732], [6.693, 7.176, 8.619], [5.198, 10.013, 6.095], [7.916, 0.437, 9.843], [8.448, 8.192, 6.532], [7.818, 5.118, 10.174], [8.932, 5.864, 12.414], [10.499, 6.681, 6.131], [5.989, 3.708, 5.408], [3.923, 2.552, 10.451], [0.646, 7.852, 10.605], [3.377, 1.341, 7.348], [8.088, 6.534, 14.857], [1.363, 6.176, 6.871], [9.534, 0.21, 12.619], [5.959, 2.256, 6.158], [4.437, 8.252, 12.801], [1.162, 3.162, 7.234], [6.44, 9.789, 7.116], [9.467, 3.422, 11.438], [1.195, 6.418, 10.083], [10.057, 1.73, 13.152], [8.837, 1.728, 7.379], [5.156, 6.067, 6.039], [8.263, 9.516, 8.935], [6.666, 4.734, 7.778], [5.213, 7.354, 9.236], [4.125, 7.368, 17.085], [4.788, 8.552, 5.492], [4.664, 0.282, 11.774], [4.918, 5.911, 9.83], [4.737, 2.256, 7.258], [6.368, 1.026, 10.025], [1.644, 3.34, 8.79], [6.424, 5.077, 6.184], [5.208, 1.626, 11.037], [8.506, 0.305, 11.355], [5.827, 2.676, 12.104], [9.228, 7.526, 17.166], [8.926, 6.031, 8.049], [8.643, 1.626, 8.986], [3.774, 10.405, 6.764], [5.445, 3.989, 12.988], [9.154, 4.972, 11.075], [4.245, 7.67, 7.996], [7.83, 5.786, 5.684], [5.139, 8.596, 10.283], [1.404, 4.589, 6.548], [9.315, 4.228, 14.376], [8.243, 5.343, 13.798], [8.938, 6.659, 6.538], [8.978, 0.225, 6.766], [8.998, 10.009, 13.945], [2.813, 1.052, 8.846], [0.005, 5.386, 10.354], [2.406, 2.288, 9.835], [1.348, 2.145, 11.071], [1.31, 8.793, 11.733], [4.455, 5.019, 12.238], [8.029, 9.513, 7.324], [6.288, 10.36, 14.385], [9.495, 1.418, 22.297], [4.247, 9.251, 21.196], [0.748, 7.812, 22.721], [5.996, 1.416, 22.298], [3.436, 0.265, 16.85], [9.495, 6.667, 22.296], [4.099, 4.421, 18.936], [2.497, 8.135, 20.904], [7.745, 9.254, 21.199], [2.497, 6.664, 22.293], [3.136, 2.213, 16.304], [0.743, 5.372, 22.663], [0.746, 4.001, 21.195], [9.438, 0.308, 18.612], [7.741, 5.374, 22.67], [4.305, 3.864, 16.22], [0.837, 9.55, 19.04], [7.747, 2.566, 22.723], [7.41, 6.784, 18.486], [5.996, 2.887, 20.908], [4.733, 5.924, 16.537], [7.747, 7.816, 22.724], [4.246, 7.813, 22.722], [7.745, 4.004, 21.198], [3.983, 9.952, 18.773], [7.801, 0.003, 15.452], [8.086, 3.062, 17.36], [7.928, 9.323, 19.114], [2.496, 2.884, 20.902], [4.244, 2.563, 22.722], [6.116, 10.333, 18.398], [7.741, 0.125, 22.672], [9.484, 0.165, 20.712], [1.905, 9.626, 16.259], [0.362, 10.036, 12.037], [0.749, 2.563, 22.721], [2.492, 0.16, 20.711], [2.304, 5.603, 18.613], [8.342, 2.007, 15.586], [6.161, 3.846, 17.096], [9.248, 5.866, 18.588], [9.361, 4.643, 17.069], [2.199, 4.544, 16.738], [2.108, 1.121, 18.23], [0.747, 9.251, 21.195], [9.495, 8.139, 20.908], [5.991, 0.164, 20.712], [0.743, 0.122, 22.665], [4.246, 4.002, 21.195], [2.493, 5.41, 20.71], [9.921, 2.152, 18.048], [0.592, 6.748, 18.726], [5.996, 6.664, 22.297], [5.99, 5.413, 20.71], [5.89, 5.447, 18.537], [2.359, 5.957, 14.371], [7.022, 9.192, 16.908], [4.247, 0.122, 22.667], [2.507, 7.231, 17.284], [5.997, 8.137, 20.908], [7.588, 1.281, 18.363], [9.484, 5.414, 20.711], [0.866, 4.713, 14.886], [1.275, 2.743, 17.415], [9.496, 2.888, 20.908], [2.496, 1.415, 22.295], [0.689, 8.434, 17.264], [4.246, 5.371, 22.666], [0.256, 6.83, 15.322], [7.738, 4.279, 19.092], [0.99, 4.098, 19.017], [9.245, 6.943, 15.708], [1.626, 7.965, 13.078], [0.466, 2.803, 15.572], [5.221, 8.852, 14.44], [6.838, 4.668, 13.437], [5.389, 0.844, 16.93], [4.702, 3.603, 14.382], [1.409, 7.189, 14.341], [9.569, 2.629, 14.748], [4.674, 7.177, 18.62], [4.425, 8.67, 16.196], [7.863, 8.198, 17.825], [1.113, 3.884, 13.074], [3.968, 5.354, 10.798], [3.246, 6.572, 12.77], [2.353, 10.46, 19.192]]}, "structure_after_r2SCAN": {"cell_angstrom": [10.5, 10.5, 28.0], "elements": "Si O O O O O O Si O Si O O Si O Si Si O O O O O O O Si O Si Si Si O Si O O Si O Si O O O Si Si O O O O O O Si Si O O O O O O Si Si O O O O O Si Si O O O O Si O Si O Si O Hf Hf O Hf Hf Hf O O Hf Hf O O Hf Hf O Hf O O O O O O O Hf O Hf Hf O O O Hf O O O O O O Hf O O Hf O O O Hf O O O Hf O O O Hf O Hf O O O O O O O Hf Hf O Hf Hf O O O O Be O O Mg O O O Be Be O O Be O Be Mg Be", "tags": "0001010101010001011001101010100111000001011010011110001100101100101111101222212122212212112121222111122122112211111112222221122111212121122121111111111111111111", "positions_angstrom": [[4.192, 7.309, 6.398], [10.113, 2.678, 7.074], [5.676, 0.878, 5.276], [9.562, 9.574, 16.755], [7.445, 2.252, 6.782], [2.726, 9.152, 11.148], [2.158, 2.069, 6.553], [4.292, 9.128, 11.554], [2.629, 6.923, 6.171], [0.241, 2.741, 12.071], [1.363, 6.406, 8.499], [2.484, 5.952, 10.918], [7.486, 5.762, 8.732], [6.693, 7.176, 8.619], [5.198, 10.013, 6.095], [7.894, 0.422, 9.814], [8.448, 8.192, 6.532], [7.787, 5.087, 10.16], [8.846, 5.754, 12.405], [10.499, 6.681, 6.131], [5.989, 3.708, 5.408], [3.882, 2.48, 10.495], [0.603, 7.798, 10.602], [3.377, 1.341, 7.348], [7.92, 6.418, 14.79], [1.363, 6.176, 6.871], [9.526, 0.097, 12.542], [5.959, 2.256, 6.158], [4.43, 8.102, 12.825], [1.162, 3.162, 7.234], [6.44, 9.789, 7.116], [9.402, 3.345, 11.388], [1.158, 6.37, 10.073], [9.971, 1.63, 13.087], [8.837, 1.728, 7.379], [5.156, 6.067, 6.039], [8.263, 9.516, 8.935], [6.666, 4.734, 7.778], [5.213, 7.354, 9.236], [3.955, 6.946, 16.992], [4.788, 8.552, 5.492], [4.648, 0.199, 11.796], [4.894, 5.924, 9.851], [4.737, 2.256, 7.258], [6.334, 0.965, 9.993], [1.644, 3.34, 8.79], [6.424, 5.077, 6.184], [5.174, 1.527, 11.02], [8.477, 0.239, 11.321], [5.821, 2.58, 12.068], [9.05, 7.168, 17.153], [8.926, 6.031, 8.049], [8.643, 1.626, 8.986], [3.774, 10.405, 6.764], [5.337, 3.853, 12.944], [9.116, 4.903, 11.047], [4.245, 7.67, 7.996], [7.83, 5.786, 5.684], [5.164, 8.574, 10.307], [1.404, 4.589, 6.548], [9.184, 4.085, 14.329], [8.121, 5.205, 13.75], [8.938, 6.659, 6.538], [8.978, 0.225, 6.766], [9.042, 9.82, 13.846], [2.813, 1.052, 8.846], [-0.021, 5.328, 10.358], [2.382, 2.266, 9.829], [1.285, 2.067, 11.02], [1.295, 8.711, 11.731], [4.367, 4.919, 12.23], [8.029, 9.513, 7.324], [6.324, 9.986, 14.292], [9.307, 0.979, 22.171], [4.06, 8.812, 21.07], [0.561, 7.373, 22.594], [5.808, 0.977, 22.171], [3.213, -0.14, 16.695], [9.307, 6.228, 22.17], [3.928, 3.963, 18.832], [2.309, 7.696, 20.777], [7.557, 8.815, 21.073], [2.309, 6.225, 22.167], [2.918, 1.815, 16.151], [0.555, 4.932, 22.536], [0.558, 3.562, 21.068], [9.27, -0.109, 18.487], [7.553, 4.935, 22.543], [4.153, 3.429, 16.125], [0.655, 9.135, 18.926], [7.56, 2.127, 22.597], [7.191, 6.384, 18.366], [5.809, 2.448, 20.782], [4.574, 5.498, 16.462], [7.56, 7.376, 22.597], [4.058, 7.373, 22.596], [7.557, 3.565, 21.071], [3.775, 9.529, 18.633], [7.824, -0.292, 15.345], [7.941, 2.678, 17.237], [7.738, 8.918, 18.987], [2.309, 2.445, 20.776], [4.056, 2.124, 22.595], [5.918, 9.915, 18.202], [7.554, -0.314, 22.546], [9.296, -0.274, 20.586], [1.728, 9.173, 16.103], [0.395, 10.006, 11.973], [0.561, 2.124, 22.595], [2.304, -0.279, 20.585], [2.15, 5.194, 18.506], [8.227, 1.742, 15.426], [6.007, 3.421, 16.984], [9.055, 5.484, 18.497], [9.206, 4.276, 16.991], [2.067, 4.172, 16.638], [1.907, 0.694, 18.087], [0.559, 8.812, 21.069], [9.307, 7.7, 20.782], [5.804, -0.276, 20.585], [0.555, -0.318, 22.538], [4.058, 3.562, 21.068], [2.305, 4.971, 20.584], [9.755, 1.734, 17.927], [0.428, 6.312, 18.626], [5.809, 6.225, 22.17], [5.802, 4.974, 20.584], [5.707, 5.012, 18.416], [2.216, 5.817, 14.366], [6.862, 8.798, 16.747], [4.059, -0.318, 22.541], [2.338, 6.83, 17.189], [5.81, 7.698, 20.782], [7.425, 0.84, 18.119], [9.296, 4.975, 20.584], [0.755, 4.517, 14.842], [1.099, 2.357, 17.276], [9.308, 2.449, 20.782], [2.309, 0.976, 22.168], [0.54, 7.999, 17.152], [4.058, 4.931, 22.54], [0.099, 6.656, 15.299], [7.561, 3.866, 18.979], [0.836, 3.67, 18.898], [9.08, 6.725, 15.666], [1.528, 7.868, 13.087], [0.302, 2.572, 15.457], [5.381, 8.399, 14.488], [6.695, 4.555, 13.457], [5.146, 0.468, 16.801], [4.548, 3.344, 14.281], [1.281, 7.055, 14.324], [9.434, 2.45, 14.607], [4.444, 6.716, 18.55], [4.297, 8.241, 16.114], [7.662, 7.808, 17.723], [1.03, 3.755, 13.035], [3.932, 5.342, 10.789], [3.149, 6.474, 12.786], [2.183, 10.039, 19.057]]}, "run_times": ["melt and quench of 2 cells with the learned potential PET-MAD, 64 runs (160 atoms): 1,995 to 9,053 s each on 4 vCPUs (AMD EPYC, Intel Xeon).", "r²SCAN relaxation, 128 runs (160 atoms): 138 to 1,126 s each on 16 vCPUs (AMD EPYC, Intel Xeon).", "HSE06 single point, 4 runs (160 atoms): 583 to 738 s each on 16 vCPUs (Intel Xeon)."]}